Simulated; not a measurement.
{"formula": "Na2UTeO7", "space_group": "Ama2", "property": "elastic stiffness", "method": {"name": "r²SCAN, from the stresses under strains of about 1% with the atoms relaxed, at 0 K", "program": "dft", "known_error": "In our tests of r²SCAN on semiconductors and insulators without moments, the bulk modulus was typically 6% from the measured one (167 crystals), and the shear modulus 4%, mostly too high (57)."}, "notes": ["The constants are the independent ones, in Voigt's notation, with x along a and y in the plane of a and b.", "The first three moduli are a polycrystal's, as Hill's means of Reuss's and Voigt's bounds, and they give the sound speeds and the Debye temperature. The hydrostatic bulk modulus is a single crystal's, in the limit of zero pressure. The minimum conductivity is Cahill's estimate of what vibrations alone would carry in the same solid fully disordered, at high temperature, and isn't the crystal's.", "An elastically stable crystal can still have unstable vibrations.", "The values leave out spin–orbit coupling.", "The remaining notes are on the crystal's structure and ground state.", "Where empty 5f levels set the gap, that in r²SCAN can be far narrower than a hybrid functional's, and we haven't tested it against measurement.", "With spin–orbit coupling a gap in r²SCAN is usually too narrow, so it needn't be nearer the real one than the gap without."], "values": {"bulk_modulus_GPa": 85.3, "shear_modulus_GPa": 48.7, "young_modulus_GPa": 123, "poisson_ratio": 0.26, "elastically_stable": true, "elastic_constants_GPa": {"C11": 190, "C12": 69.0, "C13": 45.0, "C22": 168, "C23": 61.1, "C33": 99.2, "C44": 64.9, "C55": 40.1, "C66": 53.8}, "density_g_per_cm3": 5.89, "hydrostatic_bulk_modulus_GPa": 80.9, "bulk_modulus_bounds_GPa": [80.9, 89.8], "shear_modulus_bounds_GPa": [46.8, 50.6], "universal_anisotropy_index": 0.52, "bulk_over_shear_modulus": 1.75, "young_moduli_along_x_y_z_GPa": [157, 121, 74.6], "linear_compressibilities_along_x_y_z_per_TPa": [2.71, 2.08, 7.57], "longitudinal_sound_speed_km_per_s": 5.05, "transverse_sound_speed_km_per_s": 2.88, "mean_sound_speed_km_per_s": 3.2, "debye_temperature_K": 400, "minimum_lattice_thermal_conductivity_W_per_m_K": 1.1}, "structure": {"cell": {"a": 7.534, "b": 10.406, "c": 7.531}, "sites": [["Na", "4a", 0, 0, 0], ["Na", "4b", 0.25, 0.2305, 0.2621], ["U", "4b", 0.25, 0.2373, 0.75], ["Te", "4a", 0, 0, 0.5188], ["O", "4b", 0.25, 0.0532, 0.5262], ["O", "4b", 0.25, 0.1474, 0.964], ["O", "4b", 0.25, 0.3279, 0.5401], ["O", "8c", 0.0175, 0.371, 0.1955], ["O", "8c", 0.0457, 0.3786, 0.8363]], "relaxed_in": "r²SCAN", "starting_structure": "a calculated one from the Materials Project"}, "ground_state": {"method": "r²SCAN", "program": "dft", "energy_above_hull_meV_per_atom": 0, "magnetic_order": "none"}, "run_times": {"this_property": ["r²SCAN relaxation in a fixed cell for the elastic constants, 7 runs (22 atoms, 60 k-points): from 30 s (3 steps) to 1.8 min (9 steps) on 16 vCPUs (AMD EPYC), summing to 9.6 min."]}}